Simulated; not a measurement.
{"material": "amorphous Al₅₄Hf₂₆Si₁₂La₈ oxide", "nominal_atomic_percent": {"Al": 20.07, "Hf": 9.67, "La": 2.97, "O": 62.83, "Si": 4.46}, "how_its_cells_were_made": "The learned potential PET-MAD-S 1.6 cooled 6 melts of about 100 atoms (starting temperature 3800 to 4500 K) at 85 to 98 K/ps, with its pressure corrected to DFT's, to 45% of their starting temperature, and then to 300 K in a few ps. VASP, in r²SCAN+rVV10 without spin, then relaxed each glass's atoms and volume at 0 K. Springs kept the hot anions from pairing. So fast a quench leaves more disorder than a real glass has, and the composition may really crystallise or unmix.", "cell": "Number 2 of 6. One cell's values scatter about the glass's.", "atoms_in_the_cell": {"Al": 19, "Hf": 9, "La": 3, "O": 61, "Si": 5}, "structure": {"method": "A learned potential's quench, last relaxed in r²SCAN+rVV10 by our DFT code.", "cubic_cell_side_angstrom": 10.64, "positions_angstrom": {"Al": [[0.06, 5.31, 6.86], [4.24, 1.43, 4.38], [10.26, 8.42, 5.51], [5.62, 7.35, 8.63], [4.24, 7.12, 5.64], [1.8, 1.07, 8.37], [3.01, 5.39, 7.32], [8.07, 1.37, 4.21], [5.37, 4.13, 5.88], [1.5, 6.24, 4.39], [9.33, 3.06, 9.84], [2.33, 10.05, 5.82], [5.72, 9.76, 4.14], [8.03, 4.37, 2.79], [1.76, 4.36, 9.98], [3.12, 8.59, 7.87], [7.24, 4.0, 8.59], [6.23, 0.86, 6.61], [8.27, 9.16, 2.81]], "Hf": [[9.53, 2.18, 6.63], [8.32, 8.73, 7.85], [6.0, 6.46, 3.15], [0.3, 9.01, 9.38], [5.88, 10.22, 9.45], [0.9, 1.65, 0.71], [0.82, 9.19, 2.73], [5.15, 4.87, 0.35], [7.74, 6.12, 6.08]], "La": [[1.03, 2.37, 4.15], [8.27, 6.72, 0.28], [2.59, 7.25, 0.74]], "O": [[6.14, 6.09, 9.75], [9.41, 5.27, 2.08], [8.22, 4.41, 10.04], [9.7, 8.61, 3.61], [2.85, 9.28, 2.09], [8.54, 8.0, 5.85], [4.58, 8.8, 8.74], [0.42, 3.21, 9.78], [1.14, 0.31, 9.83], [4.18, 6.7, 7.53], [5.23, 8.07, 4.33], [6.98, 10.26, 7.61], [0.28, 6.65, 5.62], [1.09, 4.82, 3.43], [4.92, 9.68, 0.55], [2.36, 3.2, 0.76], [5.0, 3.07, 1.18], [1.65, 7.34, 3.07], [9.74, 1.27, 4.79], [0.83, 0.56, 2.37], [2.46, 10.27, 7.59], [3.26, 8.54, 6.08], [7.65, 5.49, 4.13], [7.18, 7.85, 2.37], [7.06, 0.76, 10.5], [0.97, 5.4, 0.68], [7.58, 1.67, 5.9], [10.3, 9.09, 7.26], [10.47, 3.79, 5.94], [8.47, 2.67, 8.32], [1.97, 7.95, 9.03], [4.76, 0.16, 3.02], [3.33, 2.5, 3.17], [1.0, 9.42, 4.88], [2.82, 5.88, 5.55], [1.44, 5.1, 8.03], [0.12, 3.1, 1.98], [6.95, 8.54, 9.56], [2.7, 0.94, 5.09], [0.52, 8.56, 0.74], [5.18, 1.4, 7.95], [3.36, 5.2, 9.99], [2.95, 2.36, 8.88], [9.06, 5.55, 7.38], [5.58, 3.53, 9.24], [9.14, 10.19, 9.37], [5.35, 5.75, 5.12], [9.47, 7.61, 9.24], [7.38, 10.34, 3.8], [4.49, 6.19, 1.81], [9.45, 1.62, 0.26], [6.73, 7.34, 7.3], [6.74, 4.44, 6.95], [5.18, 0.11, 5.44], [8.77, 9.93, 1.35], [3.27, 1.0, 1.02], [0.54, 1.48, 7.29], [7.95, 2.71, 3.16], [6.78, 5.11, 1.74], [4.06, 3.91, 7.16], [5.23, 2.66, 5.08]], "Si": [[3.58, 2.52, 1.58], [0.29, 4.71, 2.01], [4.42, 2.78, 8.36], [8.56, 0.26, 0.08], [3.98, 10.31, 1.65]]}}, "density": {"method": "The volume that VASP's r²SCAN+rVV10 gave after the learned potential's quench.", "known_error": "It was 4% from the measured density (root mean square) in 45 oxide glasses and dense films.", "g_per_cm3": 5.03}, "thermal_conductivity": {"method": "Calculated by the harmonic theory of Allen and Feldman, in r²SCAN+rVV10 without spin, by our plane-wave PAW DFT code. That relaxed the cell's atoms again at its volume, to 0.003 eV/Å, and found its force constants by perturbation theory, at 500 eV and Γ. They were interpolated to 4×4×4 wavevectors, with the long-ranged forces of the Born charges. A mode's diffusivity sums its couplings to the others by the heat flux, and we gave that sum's delta function a Gaussian's standard deviation of 1.4 meV, which is four spacings of the lower half of the modes. The modes have Bose–Einstein statistics, and the structure is frozen at every temperature. Anharmonicity, the long free paths of sound waves, any electrons' heat and a film's interfaces are left out.", "known_error": "It usually reads low, and it failed its check on films. For about 55 bulk oxide glasses at room temperature, it gave a median 0.8 of the measured value, and 0.65 to 1.1 for eight in ten. About a quarter of those were measured as diffusivities, which we multiplied by our own heat capacities. For 19 oxide and nitride films the median was 0.8 too, but that range was 0.5 to 1.6, and it predicted the changes between one laboratory's films no better than assuming none. In–Zn and In–Ga–Zn oxides read 0.45 to 0.75, and no oxide of Hf or Zr could be checked. Other temperatures are nearly unchecked, and the cold values can be much lower still, as Si₃N₄'s was at 100 K.", "at_300_k_w_per_m_k": 0.874, "along_x_y_and_z_at_300_k_w_per_m_k": [0.924, 0.841, 0.858], "by_temperature_w_per_m_k": {"100 K": 0.389, "150 K": 0.566, "200 K": 0.701, "250 K": 0.801, "300 K": 0.874, "400 K": 0.97, "500 K": 1.03, "600 K": 1.06}}, "dielectric_response": {"method": "Perturbation theory in r²SCAN+rVV10 by our DFT code, on a shifted 2×2×2 mesh, with the ions' part from the harmonic modes at Γ. One soft mode can dominate that part in a cell.", "known_error": "These weren't themselves checked against measurements. In 356 oxide cells both constants were a median 2% above those of a method in VASP, whose static constant erred by about 25% against measured oxides. That one was 1.6 to 1.8 times too high for five of nine films with much La or Zr, and only 0.4 to 0.6 of the four highest measured constants, those of Nb₂O₅, SrTa₂O₆, LaLuO₃ and a bismuth borate.", "electronic_dielectric_constant": 3.17, "static_dielectric_constant": 11.2, "mean_born_charges_e": {"Al": 2.86, "Hf": 4.52, "La": 3.96, "O": -2.02, "Si": 3.28}}, "run_times": ["r²SCAN+rVV10 relaxation, perturbation theory with a field and Allen–Feldman sums in our DFT code (97 atoms): 468 s on 16 vCPUs (AMD EPYC)."]}